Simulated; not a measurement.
{"formula": "YZn3", "space_group": "Pnma", "property": "plasma frequency and Fermi velocity", "method": {"name": "r²SCAN", "program": "The DFT code and BoltzTraP2 26.3.1", "known_error": "In our tests on 28 metals, its plasma frequencies missed the measured ones by 13% in the median and were mostly too high, most of all in the magnets Fe and FeSn, at 1.7 and 2.6 times the measured."}, "notes": ["BoltzTraP2 interpolated the bands from 2170 irreducible k-points. The sums over the Fermi surface are at 300 K, without spin–orbit coupling. The plasma frequency is Drude's, unscreened. All electrons are taken to have one mean free path λ, which isn't calculated. Correlations that make electrons heavier are left out."], "values": {"plasma_frequency_eV": 3.77, "rms_fermi_velocity_1e5_m_per_s": 4.83, "resistivity_times_mean_free_path_1e-16_ohm_m2": 17.7, "lowest_plasma_frequency_eV": 3.19, "highest_plasma_frequency_eV": 4.24, "resistivity_times_mean_free_path_along_best_axis_1e-16_ohm_m2": 13.9, "resistivity_times_mean_free_path_along_worst_axis_1e-16_ohm_m2": 25.3}, "structure": {"cell": {"a": 6.644, "b": 4.338, "c": 10.009}, "sites": [["Y", "4c", 0.2202, 0.25, 0.1601], ["Zn", "4c", 0.0845, 0.25, 0.8541], ["Zn", "4c", 0.2761, 0.25, 0.4554], ["Zn", "4c", 0.4619, 0.25, 0.8931]], "relaxed_in": "r²SCAN", "starting_structure": "a measured one from the Crystallography Open Database"}, "ground_state": {"method": "r²SCAN", "program": "dft", "energy_above_hull_meV_per_atom": 0, "magnetic_order": "none"}, "notes_on_the_results": {"notes": ["The plasma frequency is 4.24 eV along b, 3.81 along a and 3.19 along c, with a root mean square of 3.77. On their own k-mesh, these sums have 0.42 states per eV and atom at the Fermi level.", "The resistivity times λ is 13.9 × 10⁻¹⁶ Ω m² along b, 17.1 along a and 25.3 along c, with a harmonic mean of 17.7."]}, "run_times": {"this_property": ["r²SCAN single point with band energies, 10 runs (16 atoms, 168 k-points): from 13 s (bands at 60 k-points) to 53 s (bands at 1,085 k-points) on 16 vCPUs (AMD EPYC), summing to 5.2 min.", "BoltzTraP2, band interpolation and Boltzmann transport, 5 runs (16 atoms, 8 bands): from 3 s (60 irreducible k-points) to 33 s (2,170 irreducible k-points) on 4 vCPUs (AMD EPYC), summing to 51 s.", "Together these used 86 vCPU-minutes."]}}